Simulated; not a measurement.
{"formula": "Pd(IO3)2", "space_group": "Pbca", "property": "point defect", "of": {"defect": "O vacancy", "site": ["O", "8c", 0.1849, -0.0138, 0.4495]}, "method": {"name": "HSE06 supercell at one k-point, with the atoms held where r²SCAN+rVV10 left them after a search in PBEsol, and corrected for its size", "program": "VASP 6.6.1, with our DFT code for the band gap and the permittivities, and pydefect 0.10.1 for the correction", "known_error": "Seven anion vacancies' levels were 0.5 eV from measured ones on average."}, "notes": ["Charges from +2 to −2 were calculated, in a supercell of 144 atoms whose images lie 11.9 Å apart. There, at one mean-value k-point, away from Γ, VASP relaxed 13 defect structures with PBEsol, and then, with r²SCAN+rVV10, the best at each charge that the defect held. A relaxation stops, often at its first step in the second functional, once it is predicted to gain under 4 meV more in the first or 8 meV in the second, and that gain is counted. One that runs out of steps may have up to 50 meV left. The size correction (after Kumagai and Oba) uses a static permittivity of 8.5 to 9.7 by axis. Of three sites it is on the one that is lowest at a charge of +2, by 0.27 and 0.35 eV in PBEsol. Its other charges were started only there, and on another site its levels may differ.", "In such a compound of Pd, HSE06's gap may be too wide as well as too narrow, and the levels' depths err with it.", "The remaining notes are on the crystal's structure and ground state.", "In our tests on compounds of Rh, Ir, Pd, Pt or Au with oxygen or a halogen, the gap in r²SCAN+rVV10 was typically 30 to 50% narrower than HSE06's, which may itself be too wide."], "caution": "Some of these results are doubtful; see the notes after them.", "structure": {"cell": {"a": 5.858, "b": 5.947, "c": 14.876}, "sites": [["Pd", "4a", 0, 0, 0], ["I", "8c", 0.0355, 0.076, 0.3482], ["O", "8c", 0.1178, 0.6764, 0.6054], ["O", "8c", 0.1849, -0.0138, 0.4495], ["O", "8c", 0.2429, 0.7216, 0.2853]], "relaxed_in": "r²SCAN+rVV10", "starting_structure": "a measured one from the Crystallography Open Database"}, "values": {"host_band_gap_eV": 2.85, "stable_charges": [0, -1], "transition_levels": [{"charges": "0/-1", "above_valence_band_eV": 2.02, "below_conduction_band_eV": 0.83}]}, "ground_state": {"method": "r²SCAN+rVV10", "program": "our DFT code", "energy_above_hull_meV_per_atom": 7, "magnetic_order": "none"}, "notes_on_the_results": {"notes": ["VASP then ran HSE06 on two of the defect's structures and on the perfect cell, with the atoms held. Those are the states that were stable in r²SCAN or might become so, and the hybrid hasn't tested any other charge. The valence-band top is the perfect cell's highest level, moved by r²SCAN's step from its k-point to the true top, and the gap of 2.9 eV is HSE06's by our DFT code. These values leave out spin–orbit coupling, which narrows the ground state's gap by 0.04 eV.", "As the Fermi level rises through the gap, the defect's charge goes from 0 to −1. (0/−1) lies 2.02 eV above the valence-band top and 0.83 eV below the conduction-band bottom. No positive state was found to be stable in the gap.", "Counting from the valence-band top, the study from r²SCAN+rVV10's energies, in the same gap, has (0/−1) at 2.04 eV.", "At a charge of 0, its nearest I (at first 1.82 Å away) moves about 0.55 Å inwards, and its nearest Pd (at first 2.00 Å away) moves about 0.3 Å inwards. At a charge of −1, with one unpaired electron and 75% of the atoms' spin on one Pd, its nearest I (at first 1.82 Å away) moves about 0.45 Å inwards, and its nearest Pd (at first 2.00 Å away) moves about 0.4 Å inwards.", "At a charge of −1, HSE06 leaves a force of 1.0 eV/Å, net of any in the perfect cell, on an atom, so that state might gain up to some tenths of an eV by relaxing."]}, "run_times": {"this_property": ["Our DFT code, r²SCAN single point (36 atoms, 18 k-points): 19 s on 4 vCPUs (AMD EPYC).", "Our DFT code, r²SCAN single point (36 atoms, 80 k-points): 33 s on 16 vCPUs (Intel Xeon).", "Our DFT code, r²SCAN single point with band energies, 3 runs (36 atoms, 18 k-points): from 10 s (bands at 10 k-points) to 27 s (bands at 50 k-points) on 16 vCPUs, summing to 51 s.", "Our DFT code, HSE06 single point with band energies (36 atoms, 36 k-points, bands at 4 k-points): 7.5 min on 32 vCPUs (Intel Xeon).", "Our DFT code, r²SCAN single point with band energies (36 atoms, 36 k-points, bands at 4 k-points): 29 s on 16 vCPUs (Intel Xeon).", "Our DFT code, r²SCAN DFPT Γ-point phonons, permittivity and Born charges with their ground state (36 atoms, 32 k-points, further k-points of its own for the field's response): 3.0 min on 16 vCPUs (AMD EPYC).", "pydefect, finite-size charge corrections, 13 runs: 2 to 3 s each on 4 vCPUs, summing to 34 s.", "Its runs, timed or not, include those on the perfect crystal, and the semilocal search for the defect's structures."]}}